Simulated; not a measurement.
{"formula": "BiOBr", "space_group": "P4/nmm", "property": "the optical frequencies, with the atoms that move in each", "method": {"name": "lattice dynamics at Γ, starting from the crystal as relaxed in rev-vdW-DF2", "program": "VASP 6.6.1", "run_in": "rev-vdW-DF2", "as_run": ["VASP calculated the vibrations at Γ from displacements in rev-vdW-DF2, for the relaxed crystal."], "in_general": "The harmonic frequencies at the zone centre of the primitive cell are calculated in the ground state's own method and magnetic order, for a metal or an insulator. They leave out the longitudinal shift, anharmonicity and the rest of the zone, so they can't show that a crystal is stable. Against 15 or more crystals' measurements, r²SCAN's and HSE06's highest frequency was typically 2 or 3% off, more if soft. Our DFT code gives the force constants, or VASP the forces on displaced atoms, from which our own scripts take them. The scripts impose the crystal's symmetry and the acoustic sum rule, and find the modes."}, "notes": ["VASP calculated the vibrations at Γ from displacements in rev-vdW-DF2, for the relaxed crystal."], "values": {"lowest_optical_vibration_at_Γ_in_cm⁻¹": 63, "highest_vibration_at_Γ_without_the_longitudinal_shift_in_cm⁻¹": 449}, "structure": {"origin_choice": 2, "cell": {"a": 3.944, "c": 8.202}, "sites": [["Bi", "2c", 0.25, 0.25, 0.1536], ["O", "2a", 0.75, 0.25, 0], ["Br", "2c", 0.25, 0.25, 0.6565]], "relaxed_in": "rev-vdW-DF2", "starting_structure": "a measured one from the Crystallography Open Database"}, "notes_on_the_results": {"notes": ["Optical vibrations at Γ in cm⁻¹, each with the element that has the largest share of its kinetic energy: 63 (×2, 71% Br), 67 (×2, 100% Bi), 87 (×2, 100% Br), 100 (73% Br), 109 (82% Br), 159 (82% Bi), 268 (×2, 94% O), 370 (100% O), 420 (×2, 100% O), 449 (95% O). In a polar crystal these are the transverse frequencies.", "Each element's frequency in cm⁻¹, if one of its atoms moved in every primitive cell, all in step, with the other atoms held, as a root mean square over sites and directions: Bi 92, O 369 and Br 90. That leaves out the forces between an atom and its own copies, the nearest 3.9 Å away, so an atom that moved alone could be far faster. The root mean square of all the frequencies at Γ, with the three acoustic ones as zero, is 225 cm⁻¹."]}, "run_times": {"this_calculation": ["VASP, rev-vdW-DF2 forces in one displaced cell for Γ phonons, 8 runs (6 atoms, 128 k-points): 46 s to 1.9 min each on 16 vCPUs, summing to 9.5 min."]}}